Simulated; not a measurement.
{"material": "amorphous SiO₂/largely crystalline HfO₂ with an oxide layer of 75% Ga and 25% Tl", "family": "dipole layers between amorphous silica and largely crystalline hafnia", "design": {"dopant": "Tl", "codopant": "Ga", "share": 75}, "added_cations_1e14_per_cm2": {"Ga": 5.44, "Tl": 1.81}, "method": "Learned potentials made this structure. NEP89 quenched the two films, and PET-MAD relaxed them, and then, with every mass set to 25 u, melted the middle of the stack at 5000 K, held it at 3200 K for 4.5 ps, cooled it to 1400 K in 9 ps and then to 100 K, and relaxed it. r²SCAN at 500 eV (PAW, Γ point, dipole correction) then relaxed it for up to 12 steps, towards 0.12 eV/Å. Atoms tagged 0 stayed where the potentials put them, and those tagged 2 moved as one body. The undoped stacks' and crystalline oxides' values were calculated beforehand in the DFT code, with the same PAW files. A threshold shift is the vacuum step of a blank, which is the same stack with a layer of HfO₂, less this stack's.", "check_against_measurements": "This method missed its check: for six elements, differences between mean shifts were 0.32 V off, where 0.25 was allowed and predicting no change gives 0.44. That supports a large change's direction, and not its size. The other quantities are unchecked. No measured shift was compared for Ga. No measured shift was compared for Tl.", "limits": "There is no silicon channel, gate metal or fixed charge, and the layer was put at the interface by hand. The potentials have no explicit long-range electrostatics. PET-MAD's energies favour large dipoles more than r²SCAN's do, so it probably exaggerates differences between layers. The slab's free faces can set its gap. The melt's height is fixed by an assumed volume for each oxide, which the added thickness mostly repeats.", "note": "This is one small glass. Its step scatters from glass to glass by 0.6 to 1.2 V, depending on the layer, so only the mean of many is a prediction. A state's shares are as the DFT code divides it among the atoms, and another division would give other shares.", "zero_of_the_shifts": "The blank only adds HfO₂ to HfO₂, which should shift nothing, yet its vacuum step lies 0.26 ± 0.05 V from that of the stack with no layer, for an unknown cause. So the zero of these shifts is unsure by about that much, and those from the blank were mostly more negative than the measured ones.", "threshold_shift_of_all_cells_V": {"mean": -0.435, "standard_error": 0.077, "cells": 125, "mean_from_the_stack_with_no_layer": -0.174}, "r2SCAN": {"vacuum_step_hafnia_less_silica_eV": -0.817, "slab_gap_eV": 3.258, "highest_filled_state_shares": {"O": 0.94, "Si": 0.0, "Hf": 0.05, "Ga": 0.0, "Tl": 0.0}, "lowest_empty_state_shares": {"O": 0.47, "Si": 0.0, "Hf": 0.1, "Ga": 0.34, "Tl": 0.08}, "threshold_shift_V": -1.008, "largest_force_left_eV_per_angstrom": 0.759, "dopants": {"Ga": {"effective_coordination_number": 3.89, "oxygen_bond_angstrom": 1.847, "share_of_its_oxygens_on_Si": 0.22, "share_of_its_oxygens_on_Hf": 0.61}, "Tl": {"effective_coordination_number": 3.19, "oxygen_bond_angstrom": 2.713, "share_of_its_oxygens_on_Si": 0.38, "share_of_its_oxygens_on_Hf": 0.5}}, "Si_O_Si_bridges": 46, "oxygens_on_one_Si": 4, "O_O_bonds": 0}, "structure_from_the_learned_potentials": {"cell_angstrom": [10.5, 10.5, 29.0], "elements": "O Si O O O O O O Si Si O O O Si O O O Si O O Si O O O Si Si O Si Si Si Si O O O O O O Si Si O Si O Si O O O O O Si Si O O O Si O O O Si O O Si O Si O O Si Si O O O O O Hf O O O Hf O O O O O O O O O Hf O Hf O O O O O O O Hf O O O O O Hf O Hf O O O Hf O Hf Hf Hf O O O Hf O Hf Hf O O O Hf Hf O Hf O Hf O O Hf O O O Hf O Hf Hf Hf O Hf O O Ga O O Ga O Ga O O Tl Ga O O O Ga O Tl Ga O", "tags": "110000110001111101010001101100011000100010010101110001001001010101101000212111222211222212122122111221111212222212121111211221222122111112122111111111111111111111", "positions_angstrom": [[0.573, 3.805, 12.692], [0.764, 1.146, 9.413], [7.84, 9.416, 5.814], [8.157, 5.403, 7.604], [1.144, 0.239, 6.061], [3.814, 4.537, 5.802], [7.172, 9.085, 10.258], [6.831, 1.031, 9.829], [5.002, 1.686, 6.337], [2.759, 5.348, 6.764], [5.724, 2.92, 5.591], [4.793, 1.512, 12.298], [4.79, 10.077, 10.384], [4.611, 10.411, 11.972], [9.643, 6.061, 12.374], [7.326, 4.772, 11.792], [7.448, 3.324, 9.112], [8.68, 5.527, 11.243], [1.737, 1.59, 8.183], [3.131, 9.956, 12.39], [8.158, 5.497, 5.976], [0.932, 2.723, 5.863], [3.029, 6.828, 6.183], [9.383, 4.738, 10.026], [8.325, 8.27, 10.959], [9.995, 9.21, 8.867], [9.77, 8.679, 10.374], [1.277, 2.724, 11.784], [6.322, 9.556, 6.38], [4.019, 7.942, 6.799], [8.679, 4.283, 8.654], [5.288, 5.741, 10.182], [7.998, 6.781, 10.487], [1.177, 5.092, 6.663], [6.14, 9.698, 7.998], [0.122, 8.522, 5.818], [1.266, 1.342, 12.657], [4.744, 5.787, 8.661], [5.435, 4.437, 6.045], [9.903, 0.354, 8.916], [5.835, 5.448, 11.7], [5.652, 0.36, 5.72], [0.051, 3.935, 6.441], [4.894, 4.297, 12.383], [9.838, 3.474, 7.836], [5.061, 2.998, 10.151], [8.956, 8.503, 7.854], [1.54, 0.076, 10.39], [1.619, 10.395, 12.0], [6.192, 2.364, 9.206], [4.578, 7.365, 8.235], [5.369, 8.294, 5.967], [9.338, 4.465, 5.487], [6.534, 8.204, 13.155], [8.583, 6.984, 5.576], [2.973, 9.179, 6.708], [0.478, 2.416, 10.387], [1.333, 9.26, 6.665], [5.412, 1.902, 7.882], [2.808, 3.083, 11.433], [9.041, 8.372, 6.232], [8.033, 8.43, 12.553], [1.845, 1.586, 6.564], [6.811, 8.067, 14.761], [5.596, 4.886, 7.608], [4.39, 2.944, 11.612], [6.189, 10.084, 9.549], [3.397, 1.702, 6.154], [0.649, 9.318, 12.664], [3.217, 5.222, 8.347], [0.969, 8.95, 8.222], [6.674, 5.241, 5.347], [6.441, 7.696, 23.227], [1.904, 6.473, 13.608], [10.397, 5.958, 23.6], [4.011, 7.634, 17.964], [7.926, 9.616, 18.346], [1.29, 2.39, 19.419], [2.339, 9.454, 23.648], [5.144, 9.446, 23.597], [2.658, 4.199, 21.824], [10.438, 4.21, 21.637], [3.989, 9.392, 19.969], [10.013, 4.822, 15.057], [2.34, 5.948, 23.641], [7.914, 0.7, 21.836], [6.44, 0.697, 23.224], [7.586, 9.45, 23.653], [0.294, 4.105, 19.537], [10.444, 0.701, 21.64], [6.526, 6.09, 19.472], [10.39, 2.461, 23.591], [2.664, 0.699, 21.832], [1.354, 5.871, 19.846], [5.194, 7.691, 21.638], [7.916, 7.704, 21.842], [2.718, 9.334, 18.238], [4.583, 6.149, 15.517], [1.204, 0.089, 17.528], [5.187, 4.196, 21.631], [2.334, 2.453, 23.642], [3.991, 0.378, 17.925], [5.227, 0.741, 19.492], [9.292, 9.37, 19.89], [2.763, 5.941, 18.379], [10.446, 7.715, 21.648], [10.207, 7.55, 14.763], [7.91, 4.205, 21.83], [3.778, 5.948, 22.114], [7.581, 2.45, 23.642], [9.028, 5.954, 22.126], [1.19, 4.202, 23.22], [5.377, 7.788, 19.502], [5.193, 0.692, 21.636], [1.365, 9.421, 19.786], [5.143, 5.942, 23.592], [8.034, 5.699, 18.256], [9.3, 0.846, 18.2], [0.141, 7.644, 19.482], [7.905, 2.423, 18.58], [5.139, 2.449, 23.589], [9.307, 2.531, 20.06], [6.538, 8.226, 17.573], [1.196, 7.704, 23.23], [1.19, 0.703, 23.225], [4.045, 5.993, 20.014], [3.779, 9.449, 22.119], [7.586, 5.947, 23.651], [9.024, 2.454, 22.117], [9.153, 7.592, 17.879], [10.396, 9.462, 23.611], [3.774, 2.45, 22.112], [4.049, 4.446, 17.973], [6.544, 2.412, 19.964], [6.537, 9.471, 19.796], [8.695, 7.817, 15.822], [1.327, 4.56, 17.607], [6.436, 4.198, 23.219], [0.33, 0.688, 19.574], [9.032, 9.454, 22.131], [2.664, 7.702, 21.835], [5.274, 4.137, 19.501], [4.097, 2.445, 19.969], [9.317, 5.917, 19.895], [3.223, 6.945, 14.789], [10.322, 2.146, 15.794], [2.562, 8.57, 15.161], [0.352, 5.416, 13.564], [5.622, 9.508, 12.869], [5.911, 7.114, 16.221], [8.881, 9.764, 16.252], [5.805, 6.85, 12.567], [8.916, 2.676, 13.739], [0.078, 3.864, 16.443], [1.485, 7.601, 17.954], [6.789, 0.798, 18.001], [6.808, 4.032, 18.04], [1.16, 8.281, 14.003], [9.343, 4.02, 17.946], [3.117, 2.385, 16.736], [10.225, 0.524, 16.558], [7.548, 6.147, 16.328]]}, "structure_after_r2SCAN": {"cell_angstrom": [10.5, 10.5, 29.0], "elements": "O Si O O O O O O Si Si O O O Si O O O Si O O Si O O O Si Si O Si Si Si Si O O O O O O Si Si O Si O Si O O O O O Si Si O O O Si O O O Si O O Si O Si O O Si Si O O O O O Hf O O O Hf O O O O O O O O O Hf O Hf O O O O O O O Hf O O O O O Hf O Hf O O O Hf O Hf Hf Hf O O O Hf O Hf Hf O O O Hf Hf O Hf O Hf O O Hf O O O Hf O Hf Hf Hf O Hf O O Ga O O Ga O Ga O O Tl Ga O O O Ga O Tl Ga O", "tags": "110000110001111101010001101100011000100010010101110001001001010101101000212111222211222212122122111221111212222212121111211221222122111112122111111111111111111111", "positions_angstrom": [[0.468, 3.6, 12.9], [0.784, 1.124, 9.441], [7.84, 9.416, 5.814], [8.157, 5.403, 7.604], [1.144, 0.239, 6.061], [3.814, 4.537, 5.802], [7.231, 9.079, 10.217], [6.834, 1.024, 9.827], [5.002, 1.686, 6.337], [2.759, 5.348, 6.764], [5.724, 2.92, 5.591], [4.848, 1.434, 12.311], [4.826, 10.018, 10.409], [4.636, 10.333, 12.002], [9.666, 5.928, 12.323], [7.309, 4.704, 11.76], [7.448, 3.324, 9.112], [8.657, 5.469, 11.216], [1.737, 1.59, 8.183], [3.155, 9.911, 12.421], [8.158, 5.497, 5.976], [0.932, 2.723, 5.863], [3.029, 6.828, 6.183], [9.398, 4.693, 10.02], [8.329, 8.211, 10.938], [9.995, 9.21, 8.867], [9.778, 8.639, 10.363], [1.227, 2.609, 11.913], [6.322, 9.556, 6.38], [4.019, 7.942, 6.799], [8.679, 4.283, 8.654], [5.282, 5.629, 10.144], [8.007, 6.73, 10.441], [1.177, 5.092, 6.663], [6.14, 9.698, 7.998], [0.122, 8.522, 5.818], [1.158, 1.164, 12.69], [4.744, 5.787, 8.661], [5.435, 4.437, 6.045], [9.903, 0.354, 8.916], [5.807, 5.351, 11.656], [5.652, 0.36, 5.72], [0.051, 3.935, 6.441], [4.903, 4.208, 12.376], [9.838, 3.474, 7.836], [5.006, 2.913, 10.162], [8.956, 8.503, 7.854], [1.542, 0.026, 10.41], [1.624, 10.247, 12.023], [6.183, 2.359, 9.214], [4.578, 7.365, 8.235], [5.369, 8.294, 5.967], [9.338, 4.465, 5.487], [6.474, 8.051, 13.089], [8.583, 6.984, 5.576], [2.973, 9.179, 6.708], [0.49, 2.371, 10.452], [1.333, 9.26, 6.665], [5.412, 1.902, 7.882], [2.774, 2.957, 11.607], [9.041, 8.372, 6.232], [7.979, 8.329, 12.521], [1.845, 1.586, 6.564], [6.632, 7.53, 14.624], [5.596, 4.886, 7.608], [4.375, 2.856, 11.645], [6.21, 10.064, 9.555], [3.397, 1.702, 6.154], [0.724, 9.089, 12.646], [3.217, 5.222, 8.347], [0.969, 8.95, 8.222], [6.674, 5.241, 5.347], [5.279, 6.97, 23.016], [1.585, 6.269, 14.1], [9.235, 5.231, 23.389], [2.854, 6.842, 17.539], [6.872, 8.878, 18.123], [0.132, 1.692, 19.358], [1.177, 8.727, 23.436], [3.982, 8.719, 23.385], [1.496, 3.472, 21.612], [9.276, 3.483, 21.426], [2.847, 8.6, 19.688], [9.444, 4.818, 15.12], [1.178, 5.221, 23.43], [6.751, -0.027, 21.625], [5.277, -0.03, 23.012], [6.423, 8.724, 23.442], [-0.893, 3.383, 19.357], [9.282, -0.026, 21.429], [5.345, 5.35, 19.385], [9.228, 1.734, 23.38], [1.501, -0.028, 21.621], [0.177, 5.174, 19.678], [4.032, 6.964, 21.427], [6.754, 6.977, 21.631], [1.583, 8.72, 17.852], [4.097, 5.764, 15.086], [0.145, -0.422, 17.301], [4.025, 3.469, 21.419], [1.171, 1.726, 23.431], [2.914, -0.286, 17.716], [4.126, 0.012, 19.279], [8.151, 8.738, 19.707], [1.56, 5.177, 18.206], [9.284, 6.988, 21.436], [9.776, 7.431, 14.574], [6.748, 3.478, 21.619], [2.616, 5.221, 21.902], [6.419, 1.723, 23.431], [7.866, 5.227, 21.915], [0.028, 3.476, 23.009], [4.224, 7.044, 19.244], [4.031, -0.034, 21.424], [0.22, 8.728, 19.47], [3.981, 5.215, 23.381], [6.874, 5.101, 18.134], [8.2, 0.227, 17.965], [-0.905, 6.957, 19.336], [6.754, 1.751, 18.319], [3.976, 1.722, 23.378], [8.102, 1.859, 19.835], [5.622, 7.234, 17.47], [0.034, 6.977, 23.019], [0.028, -0.024, 23.014], [2.854, 5.308, 19.785], [2.617, 8.722, 21.908], [6.424, 5.22, 23.44], [7.861, 1.727, 21.906], [8.189, 6.896, 17.843], [9.233, 8.735, 23.4], [2.612, 1.723, 21.901], [2.924, 3.768, 17.723], [5.388, 1.7, 19.689], [5.391, 8.705, 19.513], [8.398, 6.971, 15.761], [0.214, 3.758, 17.499], [5.274, 3.471, 23.007], [-0.813, -0.002, 19.378], [7.87, 8.727, 21.92], [1.502, 6.975, 21.624], [4.126, 3.425, 19.273], [2.956, 1.718, 19.756], [8.138, 5.166, 19.735], [2.698, 6.774, 15.535], [9.174, 1.639, 15.534], [1.93, 8.441, 15.604], [0.091, 5.228, 13.724], [5.648, 9.44, 12.913], [5.538, 6.431, 15.761], [8.088, 8.948, 16.209], [5.724, 6.814, 12.347], [8.661, 2.049, 13.054], [-1.09, 3.346, 16.254], [0.364, 6.852, 17.681], [5.714, 0.048, 17.776], [5.683, 3.408, 17.841], [0.871, 8.07, 14.102], [8.198, 3.378, 17.72], [2.049, 1.701, 16.45], [9.141, -0.013, 16.355], [7.009, 5.386, 16.077]]}, "run_times": ["melt and quench of 2 cells with the learned potential PET-MAD, 64 runs (162 atoms): 3,101 to 7,456 s each on 4 vCPUs (AMD EPYC, Intel Xeon).", "r²SCAN relaxation, 126 runs (162 atoms): 112 to 1,014 s each on 16 vCPUs (AMD EPYC, Intel Xeon).", "HSE06 single point, 4 runs (162 atoms): 435 to 557 s each on 16 vCPUs (AMD EPYC)."]}